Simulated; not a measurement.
{"formula": "CsAu2PS4", "space_group": "I222", "property": "spin–orbit splittings at the band edges", "method": {"name": "r²SCAN with spin–orbit coupling", "program": "dft", "known_error": "In our tests on 11 semiconductors with no atom heavier than tellurium, r²SCAN's split-off energies were typically 5% under the measured ones (in Carrier and Wei, arXiv:cond-mat/0403409), while its gaps are usually too narrow, and its spin splittings have had only one test against measurement (Sakano et al., arXiv:1205.3005)."}, "notes": ["The bands, and so the gap, were made self-consistent with spin–orbit coupling, with no atom moved.", "Coordinates of k are in the reciprocal axes of the conventional cell.", "The remaining notes are on the crystal's structure and ground state.", "The gap in r²SCAN+rVV10 is typically 20 to 30% too narrow, by our tests.", "With spin–orbit coupling a gap in r²SCAN+rVV10 is usually too narrow, so it needn't be nearer the real one than the gap without."], "values": {"r²SCAN_gap_without_the_coupling_eV": 2.04, "r²SCAN_gap_with_the_coupling_eV": 1.92, "valence_top_at": "near k = (0.07, 0, 1)", "conduction_bottom_at": "near k = (0.23, 0, 1)", "valence_spin_splitting_meV": 39, "valence_spin_splitting_coefficient_α_eV_Å": 0.29, "conduction_spin_splitting_meV": 62}, "structure": {"cell": {"a": 6.072, "b": 8.067, "c": 8.747}, "sites": [["Cs", "2a", 0, 0, 0], ["Au", "4j", 0, 0.5, 0.1675], ["P", "2c", 0, 0, 0.5], ["S", "8k", 0.1827, 0.1569, 0.3615]], "relaxed_in": "r²SCAN+rVV10", "starting_structure": "a calculated one from the Alexandria database"}, "ground_state": {"method": "r²SCAN+rVV10", "program": "dft", "energy_above_hull_meV_per_atom": 41, "magnetic_order": "none"}, "notes_on_the_results": {"notes": ["Without the coupling, neither edge is a threefold level that lies clear of the other bands, so no split-off energy is given.", "Spins at the valence edge: the band's two branches lie 39 meV apart. The edge lies 0.069 Å⁻¹ from the zone-boundary point k = (0, 0, 1), where time reversal makes them meet, and 10 meV higher than the band there. Near that point they part by 2αk, with a linear coefficient α of 0.29 eV Å along [1 0 0], 0.22 along [0 0 1], and 0.12 at right angles to both. The spins point towards the point or away from it, in a radial pattern, one way where k lies along [0 1 0] and the other way where it lies across that. Their component along any one axis makes up at most 60% of their squared length, with each direction of k weighted by its splitting squared. But the spin–orbit field that splits the branches keeps less to one axis than the spins do, since they follow it more fully along some axes than along others. The field's share, which is the largest α² over the sum of α² along α's three principal axes, is 56%, and counts as the overall share. Rashba's pattern makes up 0% of the spins' squared length, with the same weights.", "Spins at the conduction edge: the band's two branches lie 62 meV apart, with their spins along [1 0 0]. The edge is a valley away from the k-points at which time reversal makes them meet, so it has no linear coefficient. Of such points the band comes nearest to the edge at Γ, 106 meV higher, near which its branches part by 2αk, with α of 0.25 eV Å along [1 0 0] and 0.08 across it."]}, "run_times": {"this_property": ["r²SCAN single point, 2 runs (8 atoms): 13 s (45 k-points) and 27 s (192 k-points) on 4 vCPUs (Intel Xeon).", "r²SCAN single point with band energies, 2 runs (8 atoms, 45 k-points): 16 s (bands at 12 k-points) and 19 s (bands at 52 k-points) on 4 vCPUs (Intel Xeon).", "r²SCAN+SOC single point with band energies (8 atoms, 45 k-points, with a search for the band edges over many further k-points): 29 s on 16 vCPUs (Intel Xeon).", "Together these used 13 vCPU-minutes."]}}